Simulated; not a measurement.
{"formula": "CdZn4Te4Se", "space_group": "Imm2", "property": "spin–orbit splittings at the band edges", "method": {"name": "r²SCAN with spin–orbit coupling", "program": "dft", "known_error": "In our tests on 11 semiconductors with no atom heavier than tellurium, r²SCAN's split-off energies were typically 5% under the measured ones (in Carrier and Wei, arXiv:cond-mat/0403409), while its gaps are usually too narrow, and its spin splittings have had only one test against measurement (Sakano et al., arXiv:1205.3005)."}, "notes": ["The bands, and so the gap, were made self-consistent with spin–orbit coupling, with no atom moved.", "The remaining notes are on the crystal's structure and ground state.", "The gap in r²SCAN+rVV10 is typically 20 to 30% too narrow, by our tests.", "With spin–orbit coupling a gap in r²SCAN+rVV10 is usually too narrow, so it needn't be nearer the real one than the gap without."], "structure": {"cell": {"a": 4.304, "b": 21.422, "c": 6.096}, "sites": [["Cd", "2a", 0, 0, 0], ["Zn", "4d", 0, 0.2029, 0.0339], ["Zn", "4d", 0, 0.4031, 0.0316], ["Te", "4d", 0, 0.1029, 0.2847], ["Te", "4d", 0, 0.3027, 0.2849], ["Se", "2b", 0, 0.5, 0.246]], "relaxed_in": "r²SCAN+rVV10", "starting_structure": "a calculated one, made by putting other elements into a structure from the Materials Project or the Crystallography Open Database and relaxing it with the learned potential PET-OMat"}, "values": {"r²SCAN_gap_without_the_coupling_eV": 1.59, "r²SCAN_gap_with_the_coupling_eV": 1.37, "valence_top_at": "Γ", "conduction_bottom_at": "Γ", "valence_spin_splitting_meV": 0, "valence_spin_splitting_coefficient_α_eV_Å": "under 0.05", "conduction_spin_splitting_meV": 0, "conduction_spin_splitting_coefficient_α_eV_Å": "under 0.05"}, "ground_state": {"method": "r²SCAN+rVV10", "program": "dft", "energy_above_hull_meV_per_atom": 13, "magnetic_order": "none"}, "notes_on_the_results": {"notes": ["Without the coupling, the valence edge at Γ has three levels within 87 meV. With it, the second pair of levels there lies 60 meV lower than the first, and the third 735 meV lower. The closest fit to one threefold level has a split-off energy of 703 meV. That doesn't count as a value, since without the coupling another level lies 475 meV lower, and the coupling here may be strong enough to mingle the two.", "Without the coupling, the conduction edge isn't a threefold level that lies clear of the other bands, so it gets no split-off energy.", "Spins at the valence edge: the band's two branches lie within 1 meV of each other. Near Γ they have no splitting that is linear in k, or one with a coefficient under 0.05 eV Å.", "Spins at the conduction edge: the band's two branches lie within 1 meV of each other. Near Γ they have no splitting that is linear in k, or one with a coefficient under 0.05 eV Å."]}, "run_times": {"this_property": ["r²SCAN single point, 2 runs (10 atoms): 16 s (36 k-points) and 41 s (200 k-points) on 4 vCPUs (Intel Xeon).", "r²SCAN single point with band energies, 2 runs (10 atoms, 36 k-points): 17 s (bands at 4 k-points) and 52 s (bands at 60 k-points) on 4 vCPUs (Intel Xeon).", "r²SCAN+SOC single point with band energies (10 atoms, 36 k-points, with a search for the band edges): 2.9 min on 16 vCPUs (AMD EPYC).", "Together these used 55 vCPU-minutes."]}}